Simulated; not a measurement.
{"formula": "Sr3In6Sn5", "space_group": "Pmmn", "property": "Mössbauer parameters", "of": {"nucleus": "119Sn"}, "method": {"name": "r²SCAN", "program": "dft", "known_error": "In our tests its isomer shifts missed 27 measured ones by 0.12 mm/s on average, and its splittings were typically a quarter off, and too large for tin(II)."}, "notes": ["The parameters are for atoms at rest. Velocities are for the γ ray of 23.87 keV. The splitting has the sign of eQVzz, for the excited level's tabulated quadrupole moment Q of −132 mb (Stone, IAEA, INDC(NDS)-0833, 2021). A site's number counts its element's sites in the structure's order.", "The isomer shift is against CaSnO₃ or SnO₂, from the density at the nucleus by a straight line that is fitted to the measured shifts of 27 sites. How well it ranks similar crystals hasn't been tested.", "Spin–orbit coupling is left out, which can move the gradients at and beside In and Sn. In our tests it moved some heavy elements' by next to nothing, and Bi's in Bi₂Se₃ by over half.", "Where the asymmetry is near 1, the signs and Vzz's axis say little.", "The remaining notes are on the crystal's structure and ground state.", "r²SCAN puts grey tin, the reference for Sn, about 0.1 eV per atom too far below white tin, the metal (against the real difference in Mehl et al., arXiv:2010.07168). So a metal's formation energy can be about 0.1 eV too high for each Sn atom, as our fit to measured intermetallics also finds, with a wide scatter. That changes its energy above the hull only where elemental Sn is a competing phase."], "caution": "The crystal's structure or ground state is in some doubt; see the notes after the results.", "values": {"sites": {"Sn1": {"isomer_shift_mm_per_s": 2.5, "quadrupole_splitting_mm_per_s": -0.48, "Vzz_1e21_V_per_m2": 5.09, "asymmetry": 0.96, "Vzz_axis": "along c"}, "Sn2": {"isomer_shift_mm_per_s": 2.34, "quadrupole_splitting_mm_per_s": -0.89, "Vzz_1e21_V_per_m2": 10.4, "asymmetry": 0.4, "Vzz_axis": "along b"}, "Sn3": {"isomer_shift_mm_per_s": 2.07, "quadrupole_splitting_mm_per_s": 0.46, "Vzz_1e21_V_per_m2": -5.38, "asymmetry": 0.41, "Vzz_axis": "along a"}}, "mean_isomer_shift_mm_per_s": 2.27}, "structure": {"origin_choice": 2, "cell": {"a": 4.65, "b": 15.687, "c": 11.589}, "sites": [["Sr", "2a", 0.25, 0.25, 0.2419], ["Sr", "4e", 0.25, 0.5835, 0.2491], ["In", "2b", 0.25, 0.75, 0.0266], ["In", "2b", 0.25, 0.75, 0.501], ["In", "4e", 0.25, 0.0919, 0.5158], ["In", "4e", 0.25, 0.5725, 0.8848], ["Sn", "2a", 0.25, 0.25, 0.6696], ["Sn", "4e", 0.25, 0.1152, 0.9723], ["Sn", "4e", 0.25, 0.5826, 0.6364]], "relaxed_in": "r²SCAN", "starting_structure": "a calculated one from the Alexandria database"}, "ground_state": {"method": "r²SCAN", "program": "dft", "energy_above_hull_meV_per_atom": 65, "magnetic_order": "none"}, "notes_on_the_results": {"notes": ["At Sn1, a coarser mesh of k-points changes the quadrupole splitting by 0.04 mm/s.", "By Löwdin's projections, Sn1's valence shell holds 1.47 s and 2.60 p electrons, of which the p orbital along the axis of Vzz holds 0.83 electrons, and the two across it 0.88 each on average; Sn2's valence shell holds 1.39 s and 2.63 p electrons, of which the p orbital along the axis of Vzz holds 0.80 electrons, and the two across it 0.92 each on average; Sn3's valence shell holds 1.30 s and 2.81 p electrons, of which the p orbital along the axis of Vzz holds 0.98 electrons, and the two across it 0.92 each on average. These counts move charge from anions to cations, so they compare only between sites with like neighbours, and to about 0.03 electron. In our tests an imbalance of under 0.2 electron followed the gradient poorly. In a few test crystals an s electron was worth about +3.6 mm/s of shift, and a p electron −0.4.", "The remaining notes are on the crystal's structure and ground state.", "The crystal's relaxation moved far from the starting structure."]}, "run_times": {"this_property": ["r²SCAN single point with electric field gradients, 2 runs (28 atoms): 35 s (72 k-points) and 80 s (144 k-points) on 16 vCPUs (Intel Xeon).", "r²SCAN single point (28 atoms, 144 k-points): 94 s on 16 vCPUs (Intel Xeon).", "Together these used 56 vCPU-minutes."]}}